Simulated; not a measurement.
{"formula": "Sc4Ru3Ir", "space_group": "I4/mmm", "property": "Mössbauer parameters", "of": {"nucleus": "193Ir"}, "method": {"name": "r²SCAN", "program": "dft", "known_error": "These runs use's own PAW data, which differ from the ground state's."}, "notes": ["Spin–orbit coupling is left out, which can move the gradients at and beside Ir. In our tests it moved some heavy elements' by next to nothing, and Bi's in Bi₂Se₃ by over half."], "values": {"sites": {"Ir": {"isomer_shift_mm_per_s": 1.37, "quadrupole_splitting_mm_per_s": 0.3, "Vzz_1e21_V_per_m2": 1.95, "asymmetry": 0, "Vzz_axis": "along c"}}}, "structure": {"cell": {"a": 4.517, "c": 12.799}, "sites": [["Sc", "8g", 0, 0.5, 0.126], ["Ru", "2a", 0, 0, 0], ["Ru", "4e", 0, 0, 0.2497], ["Ir", "2b", 0, 0, 0.5]], "relaxed_in": "r²SCAN", "starting_structure": "a calculated one from the Alexandria database"}, "ground_state": {"method": "r²SCAN", "program": "dft", "energy_above_hull_meV_per_atom": 0, "magnetic_order": "none"}, "notes_on_the_results": {"notes": ["The parameters are for atoms at rest. Velocities are for the γ ray of 73 keV. The splitting has the sign of eQVzz, for the ground level's tabulated quadrupole moment Q of +751 mb (Stone, IAEA, INDC(NDS)-0833, 2021).", "At Ir, a coarser mesh of k-points changes the quadrupole splitting by 0.04 mm/s.", "By Löwdin's projections in the DFT code, Ir's d orbitals hold 8.15 electrons, and dxy + dx²−y² − (dxz + dyz)/2 − dz² is −0.01, with z along the axis of Vzz. These counts move charge from anions to cations, so they compare only between sites with like neighbours, and to about 0.03 electron. A positive imbalance makes Vzz more positive, but uneven p orbitals, which aren't counted, often outweigh it.", "The isomer shift is against Ir metal, from the density at the nucleus by a straight line that is fitted to the measured shifts of 7 sites. So few sites make the known error itself unsure, and five of them are complex ions, which we calculated in salts of our own choice."]}, "run_times": {"this_property": ["r²SCAN single point with electric field gradients (8 atoms, 3,087 k-points): 58 s on 4 vCPUs (Intel Xeon).", "r²SCAN single point with electric field gradients on a coarser k-mesh as a check (8 atoms, 1,600 k-points): 38 s on 4 vCPUs (Intel Xeon).", "r²SCAN single point (8 atoms, 800 k-points): 24 s on 4 vCPUs (AMD EPYC).", "Together these used 8.0 vCPU-minutes."]}}